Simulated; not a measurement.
{"formula": "CaMn6GaGe5", "space_group": "P-6m2", "property": "altermagnetism and spin splitting", "method": {"name": "r²SCAN", "program": "dft", "known_error": "Its classing of a given order agreed with a second analysis for all 137 antiferromagnets in our tests, so it is as sure as the calculated order and structure."}, "notes": ["The remaining notes are on the crystal's structure and ground state.", "r²SCAN can give a metal moments that are too large, or that the real one lacks, and can choose the wrong order.", "r²SCAN's large moments on Mn made several metals' volumes over 5% too large in our tests."], "caution": "The crystal's structure or ground state is in some doubt; see the notes after the results.", "values": {"is_altermagnet": false, "largest_spin_moment_within_a_sphere_μB": 3.41, "best_other_order_less_best_altermagnet_meV_per_magnetic_atom": -93}, "structure": {"cell": {"a": 5.363, "c": 8.212}, "sites": [["Ca", "1a", 0, 0, 0], ["Mn", "6n", 0.5014, 0.4986, 0.2501], ["Ga", "1d", "1/3", "2/3", 0.5], ["Ge", "1c", "1/3", "2/3", 0], ["Ge", "1e", "2/3", "1/3", 0], ["Ge", "1f", "2/3", "1/3", 0.5], ["Ge", "2g", 0, 0, 0.3476]], "relaxed_in": "r²SCAN", "starting_structure": "a calculated one, made by putting other elements into a structure from the Materials Project or the Crystallography Open Database and relaxing it with the learned potential PET-OMat"}, "ground_state": {"method": "r²SCAN", "program": "dft", "energy_above_hull_meV_per_atom": 69, "magnetic_order": "antiferromagnetic"}, "notes_on_the_results": {"notes": ["In the calculated order, spins are opposed in 2/3 of the Mn–Mn pairs at 2.66 Å and in none at 2.70 Å. The real crystal's pattern can be another.", "It isn't an altermagnet, since a translation takes one spin's atoms to the other's, which makes the two spins' bands the same at every k-point. Of the orders that were searched, the best altermagnet lies 93 meV per Mn higher. That compares the best order of each sort on the structure and k-points of the search's rougher runs, and so leaves out what each gains by relaxing.", "The remaining notes are on the crystal's structure and ground state.", "A non-collinear magnetic order, of which none was calculated, is likely to be lower.", "In its magnetic order, a distortion shifts atoms by up to 0.10 Å, which is averaged out in the structure that is given."]}}